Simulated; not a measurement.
{"formula": "PbUO2(SeO3)2", "space_group": "Pmc2_1", "property": "point defect", "of": {"defect": "Cl on O's site", "site": ["O", "4c", 0.3518, 0.3509, 0.6135]}, "method": {"name": "HSE06 supercell at one k-point, with the atoms held where r²SCAN left them after a search in PBEsol, and corrected for its size", "program": "VASP 6.6.1, with our DFT code for the band gap and the permittivities, and pydefect 0.10.1 for the correction"}, "notes": ["Only the nearest neighbours are listed, so longer bonds may be left out.", "The remaining notes are on the crystal's structure and ground state.", "Where empty 5f levels set the gap, that in r²SCAN can be far narrower than a hybrid functional's, and we haven't tested it against measurement.", "With spin–orbit coupling a gap in r²SCAN is usually too narrow, so it needn't be nearer the real one than the gap without."], "caution": "Some of these results are doubtful; see the notes after them.", "values": {"host_band_gap_eV": 3.55, "stable_charges": [1, 0, -1], "transition_levels": [{"charges": "+1/0", "above_valence_band_eV": 2.73, "below_conduction_band_eV": 0.82}, {"charges": "0/-1", "above_valence_band_eV": 3.17, "below_conduction_band_eV": 0.38}]}, "structure": {"cell": {"a": 11.955, "b": 5.922, "c": 11.464}, "sites": [["Pb", "2a", 0, 0.0082, 0], ["Pb", "2b", 0.5, 0.4377, 0.2003], ["U", "4c", 0.2481, 0.5039, 0.4454], ["Se", "2a", 0, 0.3531, 0.2516], ["Se", "2b", 0.5, 0.1043, 0.9326], ["Se", "4c", 0.2677, 0.1391, 0.669], ["O", "2a", 0, 0.0893, 0.1995], ["O", "2b", 0.5, 0.1993, 0.7948], ["O", "4c", 0.1073, 0.3318, 0.3503], ["O", "4c", 0.1529, 0.3249, 0.0313], ["O", "4c", 0.1652, 0.1975, 0.5692], ["O", "4c", 0.2197, 0.2508, 0.7951], ["O", "4c", 0.3463, 0.3406, 0.3589], ["O", "4c", 0.3518, 0.3509, 0.6135], ["O", "4c", 0.3902, 0.245, 0.9969]], "relaxed_in": "r²SCAN", "starting_structure": "a measured one from the Crystallography Open Database"}, "ground_state": {"method": "r²SCAN", "program": "our DFT code", "energy_above_hull_meV_per_atom": 0, "magnetic_order": "none"}, "notes_on_the_results": {"notes": ["Charges from +1 to −1 were calculated, in a supercell of 96 atoms whose images lie 11.8 Å apart. There, at one mean-value k-point, away from Γ, VASP relaxed twelve defect structures with PBEsol, and then, with r²SCAN, the best at each charge that the defect held. A relaxation stops, often at its first step in the second functional, once it is predicted to gain under 4 meV more in the first or 8 meV in the second, and that gain is counted. One that runs out of steps may have up to 50 meV left. The size correction (after Kumagai and Oba) uses a static permittivity of 8.1 to 18.6 by axis. Of three sites it is on the one that is lowest at a charge of +1, by 0.24 and 0.42 eV in PBEsol. Its other charges were started only there, and on another site its levels may differ. Of the nine sites that O has, only three were calculated.", "VASP then ran HSE06 on three of the defect's structures and on the perfect cell, with the atoms held. Those are the states that were stable in r²SCAN or might become so, and the hybrid hasn't tested any other charge. The valence-band top is the perfect cell's highest level, moved by r²SCAN's step from its k-point to the true top, and the gap of 3.5 eV is HSE06's by our DFT code. These values leave out spin–orbit coupling, which narrows the ground state's gap by 0.19 eV.", "As the Fermi level rises through the gap, the defect's charge goes from +1 to 0, then −1. (+1/0) lies 2.73 eV above the valence-band top and 0.82 eV below the conduction-band bottom. (0/−1) lies 3.17 eV above the valence-band top and 0.38 eV below the conduction-band bottom.", "Counting from the valence-band top, the study from r²SCAN's energies, in the same gap, has (+1/0) at 2.54 eV; (0/−1) at 2.75 eV.", "At a charge of +1, it has 1 Se at 2.74 Å, 1 Pb at 2.79 Å, 1 U at 2.83 Å and 5 O at 2.92 to 3.29 Å, where O had 1 Se at 1.73 Å, 1 Pb at 2.39 Å, 1 U at 2.46 Å and 5 O at 2.46 to 2.92 Å, and lies 0.6 Å off the site, and one Se atom has moved 1.3 Å away from the defect's site. At a charge of 0, with one unpaired electron and 61% of the atoms' spin on one Se, it has 1 Pb at 2.69 Å, 1 U at 2.79 Å, 2 Se at 2.89 to 3.22 Å and 5 O at 2.92 to 3.22 Å, where O had 1 Se at 1.73 Å, 1 Pb at 2.39 Å, 1 U at 2.46 Å and 4 O at 2.46 to 2.92 Å, and lies 0.8 Å off the site, and one Se atom has moved 0.8 Å away from the defect's site. At a charge of −1, it has 1 Pb at 2.65 Å, 1 U at 2.77 Å, 5 O at 2.91 to 3.14 Å and 2 Se at 3.04 to 3.19 Å, where O had 1 Se at 1.73 Å, 1 Pb at 2.39 Å, 1 U at 2.46 Å and 4 O at 2.46 to 2.92 Å, and lies 0.9 Å off the site, and one Se atom has moved 0.8 Å away from the defect's site.", "At a charge of −1, HSE06 leaves a force of 1.1 eV/Å, net of any in the perfect cell, on an atom, so that state might gain up to some tenths of an eV by relaxing.", "Much of the conduction-band bottom lies on U, whose 5f levels r²SCAN misplaces, so the defect's levels are less sure than usual.", "In the study in r²SCAN, the last electron at a charge of −1 is bound hardly more deeply, if at all, than one that traps itself in the perfect crystal, which gains 0.74 eV with its self-interaction avoided. So it may belong or pass to the host, and that charge may not be stable. In such a compound of Pb, HSE06's gap may be too wide as well as too narrow, and the levels' depths err with it.", "The remaining notes are on the crystal's structure and ground state.", "The ground state's band edges weren't searched for again with spin–orbit coupling, so its gap with that may be too wide."], "on_the_method": {"known_error": "Twenty donors' levels were 0.13 eV from measured ones on average, but the eight deeper than 0.1 eV were 0.3 off and the worst 1.2."}}, "run_times": {"this_property": ["Our DFT code, r²SCAN single point (48 atoms, 12 k-points): 48 s on 4 vCPUs (AMD EPYC).", "Our DFT code, HSE06 single point (48 atoms, 8 k-points): 4.3 min on 32 vCPUs (AMD EPYC).", "Our DFT code, r²SCAN single point with band energies (48 atoms, 45 k-points, bands at 4 k-points): 28 s on 16 vCPUs (AMD EPYC).", "Our DFT code, r²SCAN DFPT Γ-point phonons, permittivity and Born charges with their ground state (48 atoms, 24 k-points, 96-point k-mesh for the field's response in a reduced basis): 5.6 h on 16 vCPUs (AMD EPYC).", "pydefect, finite-size charge corrections, 13 runs: 2 to 4 s each on 4 vCPUs, summing to 36 s.", "Its runs, timed or not, include those on the perfect crystal, and the semilocal search for the defect's structures."]}}